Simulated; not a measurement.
{"film": "amorphous In–La oxide (In:La = 5:1)", "defect": "one added H", "series": "Added H atoms in amorphous In–La oxide (In:La = 5:1), from site to site", "method": "Plane-wave PAW DFT in our DFT code, at the one k-point (¼, ¼, ¼) and at the film's own fixed lattice. r²SCAN found the structures, with the middle of a smooth cutoff at 330 eV in the searches and then at 540 eV. HSE06, DD-PBE0 and HISS are single points at those structures, at 510 eV. DD-PBE0 has 1/ε∞ = 0.245 of exact exchange, by the film's calculated ε∞, and HISS is a double range-separated hybrid. An even number of electrons was relaxed without spin, and then tested for a lower magnetic state in r²SCAN, but in the hybrids only at saddles with a narrow gap. \"HSE06, relaxed\" is no single point, but has each structure converged again in HSE06. At each charge DFT relaxed starting structures about the site, and for a full shell that stayed there a learned potential proposed more. The lowest form at the site was taken, which needn't be the lowest in the cell. Where hops were searched, it then settled, step by step, into any lower minimum that it reaches with its electrons kept, either over less than 0.2 eV or, if that minimum is no hop away, by a way no higher than its lowest hop. Values are for the settled form unless they say otherwise. H was searched throughout one sphere, of radius 3.5 Å about an O, so its forms lie at different places. At +1 it's a hydroxyl. At −1 it was searched as H⁻ on metal, and separately as a hydroxyl beside two electrons that metals trap within 4.2 Å of the H, and a level takes the lower of those in each method unless it says otherwise. That second search mostly began by drawing two metals together as the O between them made way, or by making room for a lone pair on any Sn, Sb or Ge. It had no learned potential, hops or settling, so how fast its form arises is unknown, and charge 0 wasn't started from it. A hop moves an O or H by over 1.5 Å to another site, or changes what an H is bonded to. It keeps any trapped electrons at every minimum and saddle on its way, and in r²SCAN has a barrier back of at least 0.15 eV. Its barrier is r²SCAN's highest saddle over the start, with no zero-point energy or correction for images. Where it has several, those within 0.1 eV of that one were tested too, and some lower ones, as where its prefactor is large. Its rate adds the waiting time over any of them that lengthens the wait by a quarter or more in some method. An untested one may still be the slowest. A rate is along that one way, and counts no time in any minimum but the start. A hop's end may fall further. A single hop may be undone, so these aren't the activation energies of diffusion. Climbing-image nudged elastic bands (NEBs) ran towards the likeliest neighbouring minima. A saddle was sought at each hump, and any that converged was relaxed down both sides, until saddles, or NEBs with no hump, joined the two ends, or a few rounds had run. The lowest hops found are given, with each sort of end in turn. Rates are from harmonic transition-state theory with quantum modes and no thermal expansion, times Skodje and Truhlar's tunnelling factor for a parabolic barrier. A prefactor is one saddle's rate divided by exp(−barrier/kT), so it includes the zero-point energy, which the barrier leaves out. Every method's rate has r²SCAN's prefactor, in which any other mode within 15 cm⁻¹ of zero counts as 15. The modes are the whole cell's, at the lower cutoff. Structures and charges are r²SCAN's. A metal counts as bonded to O and to H within 2.65 and 2.45 Å for In and 3.2 and 2.9 Å for La. A bond to O is broken or made if it passes that by 0.15 Å on both sides. Coordinates are in Å from the O, the vacant site, the H or the middle of two H.", "film's_making": "The film is modelled by 6 cubic and periodic cells of 150 atoms, with no surface and no hydrogen of their own. They're fully oxidised (In at +3, La at +3), so no cation dopes them, and they have no carriers. A learned potential cooled each from a melt, at 30 K/ps from 1,900 to 700 K, at no pressure. Its cations began mixed at random, and cells so small can't show whether they would separate. r²SCAN relaxed the cells to zero pressure, though a cube keeps a shear stress, mostly of 1 to 2 GPa, and aged them: it put a vacancy (neutral, and +2) or a proton at each O, or a hydride beside each metal atom, relaxed, undid that and relaxed again, and kept forms that were over 0.04 eV lower with no O–O or metal–metal bond. A wider search can still find lower ones. A sputtered or ALD film isn't made so, and its structure may differ.", "known_errors": "A random sample of defects was repeated, across some tens of amorphous oxides of In or Sn with various other cations. At the same structures, 55 r²SCAN barriers differed in VASP by 0.04 eV (root mean square; 5% of their mean). Against the RPA at the same structures, 227 barriers differed by 14% of their mean in r²SCAN, 8% in HSE06, 7% in DD-PBE0 and 18% in HISS (root mean squares). On average r²SCAN's were 7% lower, and HISS's 7% higher. The following tests are of the same methods in amorphous In–Ga–Zn oxides, and not in this film. At 34 sites r²SCAN's search was repeated with twice the effort and another seed. Of their 50 lowest barriers, 37 stayed within 0.05 eV. The rest moved by a median of 24%, and three several-fold, mostly as the defect began in another form. At the full cutoff and with opposite finite differences, 12 hops' r²SCAN prefactors moved by 0.08 of a decade (root mean square; 20%), but the harmonic approximation itself wasn't tested. Converged again in cells eight times as large, in r²SCAN at the lower cutoff, 61 barriers moved by 0.10 eV (root mean square; 12% of their mean), and most where the defect rearranges the film widely. Nine more had saddles whose filled level lay over r²SCAN's conduction edge or within 0.3 eV of it, and at least four of those ionised. Even with their electrons kept at the defect, the nine fell by 25% on average (17% in HSE06 at those structures), and two by over 75%. ", "lab_check": "Nothing that this method gives for defects in this film has been checked against measurements. Against six measured amorphous oxides with Sn or Mg, HSE06's gaps were on average 31% too narrow, and HISS's and DD-PBE0's 12 and 15% off (root mean squares). What follows is of the same method in oxides of In, Ga and Zn alone. We found no measurement of single hops in a film, or of H⁻'s, so only H⁺'s long-range diffusion was tested. For H⁺ in crystalline In₂O₃, HSE06's diffusivity at 450 °C was 6 times the measured one, within our bar of 30 times, but its activation energy was 44% (0.21 eV) too high, which misses our bar of 25%. In amorphous InGaZnO₄, HSE06's diffusivity (a geometric mean of eight cells) was off from four measured ones by a factor of 12 (from the logarithms' root mean square), within the bar of 30, being about 12 times too low at 100 °C and 19 times too high at 400. Its activation energy was 54% (0.44 eV) over the slope through those four, which misses the bar of 25%, and the other methods' were 46 to 68% over. The search was widened after the first comparison, in which HSE06 had a factor of 14 and 61%. The four are from one study, by way of a later paper's figure, of films rich in H whose ratio we took to be 1:1:1, and don't lie on one line: deuterium's slope up to 200 °C is 0.89 eV, and H's from 300 °C is 1.29. In crystalline ZnO, where we set no bar as measured slopes disagree, HSE06's diffusivity at 300 °C was about 85 times two measured ones, which traps may lower. Models of films' anneals and transistors' drift that were built on like calculations have missed their tests against measurements.", "cell": {"atoms": "In50 La10 O90", "side_Å": 12.79, "film's_density_g/cm³": 6.82}, "site": "cell 2, site 79, an O that was chosen at random, apart from its cell's others", "charges": [{"charge": "+1", "start": {"hydrogen_is": "a hydroxyl", "hydrogen": [{"nearest_O_Å": 0.984, "next_O_Å": 1.74, "between_those_O_Å": 2.69, "nearest_O's_metals": "In at 2.15 Å (6 O), In at 2.49 Å (6 O), In at 2.50 Å (6 O), La at 2.89 Å (8 O)", "Bader_charge_e": 0.59}]}, "search": "47 relaxations at neighbouring places, 71 NEBs and 71 saddles", "hops": [{"hop": "the proton moves to another O", "saddles_on_the_way": 3, "at_the_highest": "a rearrangement on the way", "H_moves_Å": [1.48], "film's_change": {"furthest_move": "O by 3.06 Å", "move_over_0.5_Å": "4 O", "bonds_broken": "4 In–O and 3 La–O", "bonds_made": "4 In–O and 2 La–O"}, "saddle": {"its_unstable_mode_moves_most": "O", "hydrogen": [{"nearest_O_Å": 0.987, "next_O_Å": 1.68, "between_those_O_Å": 2.64, "nearest_O's_metals": "In at 2.09 Å (5 O), La at 2.65 Å (7 O)", "Bader_charge_e": 0.6}], "moving_O's_metals": "In at 2.09 Å (5 O), La at 2.48 Å (6 O), La at 2.95 Å (7 O)", "atoms_within_3.5_Å_of_the_moving_O_xyz": "O 0.00 0.00 0.00; In 1.69 -0.03 -1.23; La -1.55 -1.28 1.45; H 0.58 2.38 -0.76; O -1.58 1.16 1.85; In 0.31 2.02 1.80; O 0.38 -2.54 1.02; O 0.82 1.59 -2.22; In 1.88 -1.27 1.89; La -1.51 0.97 -2.35; O 0.64 3.00 0.00; O 2.76 -1.49 -0.02; In 0.28 -2.96 -1.12; O 1.20 0.43 2.93; O 1.24 -1.65 -2.50; O -3.30 -1.08 -0.06", "imaginary_wavenumber_cm⁻¹": 142}, "end": {"hydrogen_is": "a hydroxyl", "hydrogen": [{"nearest_O_Å": 0.969, "next_O_Å": 2.07, "between_those_O_Å": 3.02, "nearest_O's_metals": "In at 2.14 Å (6 O), In at 2.14 Å (6 O), La at 2.61 Å (7 O)", "Bader_charge_e": 0.57}]}, "end_over_the_start_eV": {"r²SCAN": 0.61, "HSE06": 0.64, "DD-PBE0": 0.64, "HISS": 0.69, "HSE06, relaxed": 0.64}, "barrier_eV": {"r²SCAN": 1.41, "HSE06": 1.31, "DD-PBE0": 1.31, "HISS": 1.31, "HSE06, relaxed": 1.3}, "barrier's_range_across_methods": {"eV": 0.11, "percent_of_their_mean": 8}, "repeats": [{"method": "Exact exchange with RPA correlation in our DFT code, on r²SCAN's orbitals, with a screening cutoff of 200 eV and at the same k-point and structures. The program warns of so coarse a mesh, but in one InGaZnO₄ cell a 2×2×2 one moved a level and two barriers by under 0.01 eV (about 1% of a barrier).", "barrier_eV": 1.38}], "zero-point_change_eV": 0.0, "rates": {"100 °C": {"prefactor_THz": 83.0, "log10_of_the_rate_per_second": {"r²SCAN": -5.1, "HSE06": -3.8, "DD-PBE0": -3.8, "HISS": -3.8, "HSE06, relaxed": -3.6}, "range_in_decades": 1.5, "H's_rate_over_D's": 1.0}, "250 °C": {"prefactor_THz": 95.0, "log10_of_the_rate_per_second": {"r²SCAN": 0.4, "HSE06": 1.4, "DD-PBE0": 1.3, "HISS": 1.3, "HSE06, relaxed": 1.5}, "range_in_decades": 1.1, "H's_rate_over_D's": 1.0}, "400 °C": {"prefactor_THz": 100.0, "log10_of_the_rate_per_second": {"r²SCAN": 3.5, "HSE06": 4.2, "DD-PBE0": 4.2, "HISS": 4.2, "HSE06, relaxed": 4.3}, "range_in_decades": 0.8, "H's_rate_over_D's": 1.0}}}], "notes": ["The search ended while the defect was still finding lower forms, so few of this one's hops were tried."]}, {"charge": "−1", "start": {"hydrogen_is": "H on metal", "hydrogen": [{"nearest_O_Å": 2.652, "its_metals": "In at 1.90 Å (5 O)", "Bader_charge_e": -0.52}]}, "search": "22 relaxations at neighbouring places, 12 NEBs and 20 saddles", "ionising": "It can give electrons to the conduction band, as it becomes a hydroxyl. In r²SCAN the lowest such way found has its top 1.34 eV over the start. That is only an upper bound, and has no rate, since the band lies well over its true edge at this k-point.", "hops": [{"hop": "H moves among the metals", "saddles_on_the_way": 1, "H_moves_Å": [3.14], "film's_change": {"furthest_move": "O by 1.77 Å", "move_over_0.5_Å": "2 O and 1 In", "bonds_broken": "1 In–O and 1 La–O", "bonds_made": "2 In–O and 1 La–O"}, "saddle": {"its_unstable_mode_moves_most": "H", "hydrogen": [{"nearest_O_Å": 2.443, "its_metals": "In at 2.03 Å (5 O), In at 2.24 Å (5 O), La at 2.38 Å (6 O)", "Bader_charge_e": -0.55}], "atoms_within_3.5_Å_of_the_moving_H_xyz": "H 0.00 0.00 0.00; In -1.05 -1.50 0.87; In 0.18 1.13 1.93; La 1.65 -0.85 -1.48; O -1.87 0.54 1.48; O 0.42 -1.05 2.38; O 0.32 -2.64 -0.33; O -0.16 2.67 0.44; O 0.62 1.03 -2.56; In -2.41 1.96 0.02; In 0.39 2.94 -1.65; O 3.06 -1.59 0.44", "imaginary_wavenumber_cm⁻¹": 225}, "end": {"hydrogen_is": "H on metal", "hydrogen": [{"nearest_O_Å": 2.588, "its_metals": "In at 1.75 Å (5 O), La at 2.46 Å (6 O)", "Bader_charge_e": -0.45}]}, "end_over_the_start_eV": {"r²SCAN": 0.36, "HSE06": 0.4, "DD-PBE0": 0.4, "HISS": 0.43, "HSE06, relaxed": 0.4}, "barrier_eV": {"r²SCAN": 0.76, "HSE06": 0.86, "DD-PBE0": 0.85, "HISS": 0.97, "HSE06, relaxed": 0.86}, "barrier's_range_across_methods": {"eV": 0.21, "percent_of_their_mean": 25}, "repeats": [{"method": "Exact exchange with RPA correlation in our DFT code, on r²SCAN's orbitals, with a screening cutoff of 200 eV and at the same k-point and structures. The program warns of so coarse a mesh, but in one InGaZnO₄ cell a 2×2×2 one moved a level and two barriers by under 0.01 eV (about 1% of a barrier).", "barrier_eV": 0.82}], "zero-point_change_eV": -0.04, "rates": {"100 °C": {"prefactor_THz": 65.0, "log10_of_the_rate_per_second": {"r²SCAN": 3.6, "HSE06": 2.3, "DD-PBE0": 2.3, "HISS": 0.7, "HSE06, relaxed": 2.3}, "range_in_decades": 2.9, "H's_rate_over_D's": 1.1}, "250 °C": {"prefactor_THz": 59.0, "log10_of_the_rate_per_second": {"r²SCAN": 6.5, "HSE06": 5.5, "DD-PBE0": 5.6, "HISS": 4.4, "HSE06, relaxed": 5.5}, "range_in_decades": 2.0, "H's_rate_over_D's": 1.1}, "400 °C": {"prefactor_THz": 57.0, "log10_of_the_rate_per_second": {"r²SCAN": 8.1, "HSE06": 7.3, "DD-PBE0": 7.4, "HISS": 6.5, "HSE06, relaxed": 7.4}, "range_in_decades": 1.6, "H's_rate_over_D's": 1.2}}}, {"hop": "from H on metal to a hydroxyl", "saddles_on_the_way": 1, "H_moves_Å": [2.12], "film's_change": {"furthest_move": "O by 0.75 Å", "move_over_0.5_Å": "3 O and 1 La", "bonds_broken": "2 In–O and 1 La–O", "bonds_made": "1 In–O"}, "saddle": {"its_unstable_mode_moves_most": "H", "hydrogen": [{"nearest_O_Å": 1.392, "next_O_Å": 2.74, "between_those_O_Å": 3.13, "nearest_O's_metals": "In at 2.12 Å (6 O), In at 2.27 Å (6 O), La at 2.41 Å (6 O), In at 2.64 Å (6 O)", "its_metals": "In at 1.81 Å (3 O), La at 2.47 Å (6 O)", "Bader_charge_e": 0.0}], "atoms_within_3.5_Å_of_the_moving_H_xyz": "H 0.00 0.00 0.00; O 1.17 -0.75 -0.14; In -1.12 0.49 1.33; La 1.93 1.54 -0.10; In 0.31 -1.79 -1.78; O -0.55 -0.14 -2.68; O -0.06 -1.00 2.59; O 1.26 1.55 2.19; In 0.51 -2.74 1.46; O -1.86 -2.37 -1.21; O -2.92 -0.65 1.34; O 0.72 2.75 -1.84"}, "end": {"hydrogen_is": "a hydroxyl", "hydrogen": [{"nearest_O_Å": 0.993, "next_O_Å": 2.6, "between_those_O_Å": 3.01, "nearest_O's_metals": "In at 2.17 Å (6 O), In at 2.52 Å (6 O), La at 2.53 Å (6 O), In at 2.55 Å (7 O)", "Bader_charge_e": 0.46}], "trapped_electrons": {"of_the_highest_filled_level": "In with 3 O has 29% (and gains 0.96 e)"}}, "end_over_the_start_eV": {"r²SCAN": 1.22, "HSE06": 1.13, "DD-PBE0": 1.15, "HISS": 1.31, "HSE06, relaxed": 1.13}, "barrier_eV": {"r²SCAN": 1.75, "HSE06": 1.78, "DD-PBE0": 1.79, "HISS": 1.99, "HSE06, relaxed": 1.76}, "barrier's_range_across_methods": {"eV": 0.23, "percent_of_their_mean": 13}, "notes": ["At the end, in r²SCAN, the highest filled level lies over the conduction edge or within 0.3 eV of it, so in a larger cell the band may take its electrons.", "It has no rates, as the start or the saddle has another imaginary mode, or the saddle none."]}]}], "note_on_the_runs": "A run of rough relaxations has up to four, with the time of all and the steps of the longest.", "run_times": ["rough r²SCAN relaxations of a search, in our DFT code, 20 runs (151 atoms): 157 to 1,242 s each on 4 vCPUs (AMD EPYC, Intel Xeon).", "rough r²SCAN bands, with their saddles and descents, in our DFT code, 83 runs (151 atoms): 125 to 6,884 s each on 4 vCPUs (AMD EPYC, Intel Xeon).", "r²SCAN saddle search and single point, in our DFT code, 4 runs (151 atoms): 198 to 527 s each on 8 vCPUs (AMD EPYC, Intel Xeon).", "single points in HSE06, DD-PBE0, HISS, with the search for lower states, in our DFT code (151 atoms): 49 s on one H100.", "HSE06 saddle search and single point, in our DFT code (151 atoms): 32 s on one H100.", "r²SCAN relaxation and single point, in our DFT code, 3 runs (151 atoms): 194 to 523 s each on 8 vCPUs (AMD EPYC, Intel Xeon).", "single points in HSE06, DD-PBE0, HISS, with the search for lower states, in our DFT code, 5 runs (151 atoms): 542 to 1,149 s each on 16 vCPUs (AMD EPYC, Intel Xeon).", "HSE06 relaxation and single point, in our DFT code, 3 runs (151 atoms): 375 to 470 s each on 16 vCPUs (AMD EPYC, Intel Xeon).", "the whole cell's rough r²SCAN force constants, by finite differences, in our DFT code, 5 runs (151 atoms): 161 to 211 s each on one H100.", "single point with r²SCAN, then the RPA, in our DFT code, 4 runs (151 atoms): 84 to 87 s each on one H100.", "HSE06 saddle search and single point, in our DFT code, 2 runs (151 atoms): 696 to 1,607 s each on 16 vCPUs (AMD EPYC, Intel Xeon)."]}